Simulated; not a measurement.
{"formula": "Mn3B2", "space_group": "P4/mbm", "property": "relaxed structure and formation energy", "method": {"name": "r²SCAN", "program": "dft", "known_error": "On magnetic metals in our tests, it missed measured formation enthalpies by 0.08 eV per atom and volumes by 2% on average. Its competing phases and elements may have used one too. Put on one zero, their energies agreed within 0.13 meV per atom in nine of ten, but about one magnetic run in fifty ended in another state."}, "notes": ["A learned potential took the relaxation's first steps, and DFT finished it. No distortion of lower symmetry was looked for, except any that an order of spins or orbitals brings, so the crystal may be unstable against one.", "The hull is built from a list of measured and predicted phases of these elements, in the same method. Most of those were relaxed by a learned potential and then loosely by DFT, which in a few left the potential's cell as it was.", "In our tests the cohesive energies of 22 transition metals missed by 0.4 eV per atom on average, and a compound carries its elements' errors in proportion.", "The states at the Fermi level are averaged over about 0.1 eV.", "A label such as Mn1 counts that element's sites, in the structure's order.", "The formation energy is relative to antiferromagnetic δ-Mn (lower in r²SCAN than its usual form) and α-rhombohedral B.", "Our list of phases has no other structure of this formula, so none was compared.", "r²SCAN can give a metal moments that are too large, or that the real one lacks, and can choose the wrong order."], "values": {"formation_energy_eV_per_atom": -0.296, "energy_above_hull_meV_per_atom": 78, "cohesive_energy_eV_per_atom": 4.71, "band_gap_eV": 0.0, "states_at_fermi_level_per_eV_per_atom": 0.58, "unenhanced_sommerfeld_coefficient_mJ_per_K2_per_mol_of_atoms": 1.37, "density_g_per_cm3": 7.0, "volume_Å3_per_atom": 8.85, "magnetic_order": "ferromagnetic", "kind_of_order_is_decided_in_this_method": true, "net_moment_μB_per_formula_unit": 5.61, "dimensions_of_bonding": 3, "is_polar": false, "nearest_neighbours_Å": {"B–B": 1.82, "Mn–B": 2.19}, "neighbours": {"Mn1": "4 B at 2.19 Å and 10 Mn (8 at 2.51 and 2 at 2.96 Å)", "Mn2": "6 B (4 at 2.19 and 2 at 2.20 Å) and 11 Mn at 2.51 to 2.96 Å", "B": "1 B at 1.82 Å and 8 Mn (6 at 2.19 and 2 at 2.20 Å)"}, "lowest_mixture_of_other_formulas": [{"formula": "MnB", "space_group": "Pnma", "share_of_atoms": 0.8, "formation_energy_eV_per_atom": -0.468, "structure_is_from": "the Materials Project"}, {"formula": "Mn", "share_of_atoms": 0.2}], "energy_above_that_mixture_meV_per_atom": 78}, "structure": {"cell": {"a": 5.468, "c": 2.959}, "sites": [["Mn", "2a", 0, 0, 0], ["Mn", "4h", 0.1726, 0.6726, 0.5], ["B", "4g", 0.3824, 0.8824, 0]], "relaxed_in": "r²SCAN", "before_relaxation": {"source": "a calculated one from the Open Quantum Materials Database", "space_group": "P4/mbm", "cell": {"a": 5.453, "c": 2.941}, "sites": [["Mn", "2a", 0, 0, 0], ["Mn", "4h", 0.1728, 0.6728, 0.5], ["B", "4g", 0.3819, 0.8819, 0]]}}, "notes_on_the_results": {"notes": ["The relaxed crystal is itself among the listed phases, one built by analogy with a form of V₃B₂."]}, "run_times": {"relaxation_and_ground_state": ["The learned potential PET-OMat, first guess at the structure, which DFT may not use (10 atoms): 9 s on 4 vCPUs (Intel Xeon).", "r²SCAN single point, 11 runs (10 atoms): from 8 s (90 k-points, spin-polarised) to 21 s (1,000 k-points, spin-polarised) on 4 vCPUs (AMD EPYC), summing to 2.6 min.", "r²SCAN single point, 18 runs (spin-polarised): from 8 s (20 atoms, 250 k-points, light settings) to 32 s (20 atoms, 500 k-points) on 16 vCPUs (AMD EPYC), summing to 4.2 min.", "r²SCAN relaxation, 6 runs (spin-polarised): from 9 s (10 atoms, 400 k-points, 7 steps) to 55 s (20 atoms, 200 k-points, 8 steps) on 16 vCPUs, summing to 2.6 min.", "r²SCAN single point, 2 runs (10 atoms, spin-polarised, light settings): 3.0 min (448 k-points) and 4.9 min (450 k-points) on 4 vCPUs (AMD EPYC).", "r²SCAN single point with band energies (10 atoms, 1,000 k-points, bands at 237 k-points, spin-polarised): 9 s on 16 vCPUs (AMD EPYC).", "Together these used 2.6 vCPU-hours."]}}